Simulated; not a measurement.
{"formula": "Co3GeSe5", "space_group": "P2/m", "property": "magnetic ground state among collinear orders", "method": {"name": "r²SCAN", "program": "dft", "known_error": "On metals of V to Ni other than oxides and halides in our tests, it told rightly whether a magnet has a net moment or is an antiferromagnet in 82 of 96, made strong magnets' net moments 14% too large on average, and gave moments to 13 of 22 that have no magnetic order. Its competing phases and elements may have used any of our builds. Put on one zero, their energies agreed within 0.13 meV per atom in nine of ten, but about one magnetic run in fifty ended in another state."}, "notes": ["The moments are spins alone, and a site's is that within a sphere whose radius is about 0.4 of its atom's shortest bond.", "A label such as Co1 counts that element's sites, in the structure's order.", "The polarisation is averaged over about 0.1 eV.", "Moments that are too large can reverse the polarisation's sign, as they do in iron.", "In our tests r²SCAN made most magnetic metals' net moments too large, a few by over half. A weak moment can be several times too large, and even a large one may not be real.", "Without a U, r²SCAN can turn an insulating sulfide or selenide with moments into a metal, as r²SCAN did GaV₄S₈ in our tests, though most such metals had no gap in HSE06 either."], "caution": "Some of these results are doubtful; see the notes after them.", "structure": {"cell": {"a": 5.769, "b": 3.595, "c": 14.479, "beta": 90.6}, "sites": [["Co", "1a", 0, 0, 0], ["Co", "1h", 0.5, 0.5, 0.5], ["Co", "2m", 0.0086, 0, 0.664], ["Co", "2n", 0.4968, 0.5, 0.1655], ["Ge", "2m", 0.361, 0, 0.2613], ["Se", "2m", 0.3743, 0, 0.9303], ["Se", "2m", 0.382, 0, 0.5976], ["Se", "2n", 0.1299, 0.5, 0.1003], ["Se", "2n", 0.1289, 0.5, 0.4275], ["Se", "2n", 0.1408, 0.5, 0.7614]], "relaxed_in": "r²SCAN", "starting_structure": "a calculated one from the Alexandria database"}, "values": {"magnetic_order": "ferromagnetic", "kind_of_order_is_decided_in_this_method": true, "net_moment_μB_per_formula_unit": 1.09, "magnetisation_T": 0.085, "site_moments_μB": {"Co1": 1.1, "Co2": 0.23, "Co3": 0.63, "Co4": 0.04, "Ge": -0.03}, "spin_polarisation_at_fermi_level_percent": 83, "list_of_orders": [{"order": "parallel spins", "energy_meV_per_magnetic_atom": 0}, {"order": "spins opposed in none of the Co1–Co1 pairs at 3.60 Å, none of the Co3–Co3 pairs at 4.75 Å, none of the Co1–Co3 pairs at 4.87 Å and all of the Co1–Co1 pairs at 5.77 Å", "energy_meV_per_magnetic_atom": 11.8}, {"order": "spins opposed in none of the Co1–Co1 pairs at 3.60 Å, all of the Co3–Co3 pairs at 4.75 Å, none of the Co1–Co3 pairs at 4.87 Å and all of the Co1–Co1 pairs at 5.77 Å", "energy_meV_per_magnetic_atom": 15.6}, {"order": "spins opposed in all of the Co1–Co1 pairs at 3.60 Å, none of the Co3–Co3 pairs at 4.75 Å, all of the Co1–Co3 pairs at 4.87 Å and all of the Co1–Co1 pairs at 5.77 Å", "energy_meV_per_magnetic_atom": 52}]}, "ground_state": {"method": "r²SCAN", "program": "dft", "energy_above_hull_meV_per_atom": 26}, "notes_on_the_results": {"notes": ["By their coarse meshes of k-points, the list's energies can be several meV off.", "This is the lowest state found from 20 collinear starts. The list's distances and energies, per magnetic atom, are from rougher runs with fewer k-points, on the structure relaxed from parallel spins. With the two compared states relaxed and with the full k-points, the best other state lies 13.2 meV per magnetic atom higher. The list leaves out further states, from +18.4 up. The atoms that count as magnetic here are half of the Co."]}}